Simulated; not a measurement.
{"step": "C2H5* → CH3CH* + H*", "face": "tetragonal MoSi₂(112)", "about": "Part of a network of reactions for the thermal atomic layer deposition of MoSi2 on itself. The slab was cut from the crystal at rev-vdW-DF2's lattice (a = 3.215, c = 7.867 Å), and is 8.3 Å thick, with its lowest 57% of atoms held and Si outermost. In rev-vdW-DF2 it had the lowest surface energy of 19 endings of 9 low-index faces that aren't polar, each in its smallest cell, at chemical potentials midway between those of the film's equilibria with its two neighbouring solids. In rev-vdW-DF2's tests of this slab with Cl, CO and an adatom, a finer k-mesh than the energies' moved an energy of adsorption by up to 0.02 eV (1.8%), a wider cell (where the site was the same) by 0.03 eV (2.3%), and more held layers by 0.09 eV (7.4%), where the percentages are of those energies' mean size. Its outer atoms shift off their symmetric places, in patterns that lie within 0.02 eV a cell of one another. The film is taken to be this form of the crystal, though it may grow in another, or be amorphous.", "method": "Plane-wave PAW DFT in our DFT code. rev-vdW-DF2 made the structures and vibrations, from starts that learned potentials proposed, and r²SCAN+rVV10, optB88-vdW and RPBE are single points on those structures. optB88-vdW is close kin to rev-vdW-DF2, so their agreement shows little, and RPBE has no dispersion, so it binds large fragments too weakly. A star marks what is adsorbed. Each fragment is alone in its cell on a clean face, where a film that grows is crowded and rough. Energies are electronic, with no zero-point energy unless they say so. The slab is Mo24Si60, with its lowest 48 atoms held, in a cell of 1.24 nm² by 25 Å, with a dipole correction. Its k-mesh is 2×2 shifted for structures and 3×3 for energies, which are extrapolated from a Gaussian smearing of 0.2 eV. Each energy had a search for lower electronic states. rev-vdW-DF2's also tested for a magnet, and the other methods have spin only where it found one. Wavenumbers are with the slab held still, so by the reduced mass the stretch of a bond to one of its atoms is too low, by up to about half where that atom is much the lighter. Reactants and products are each at their lowest found, and apart, from runs that aren't among those timed here. Atoms count as bonded within 1.22 times the sum of their covalent radii plus 0.1 Å, and hollows of different stacking aren't told apart.", "search": "The learned potential PET-MAD began 18 scans and 40 guesses with the bonds half made, and refined the lowest, which it also tried at 24 other places. Another learned potential climbed from 32 copies of the lowest tops. DFT tried 2 of the lowest paths, and a lower one may exist. Moves between sites and conformers are taken to be faster than the step. One calculator jumped between all these structures, which is the likely cause of any warning on its trajectory's energy.", "known_errors": ["Against 15 barriers of small molecules on Ru, Rh, Ir and NiAl, derived from measurements (three are those of functionals that match molecular beams, one of them RPBE), the mean absolute error was 0.41 eV (46% of the mean size) in rev-vdW-DF2, 0.50 (55%) in r²SCAN+rVV10, 0.35 (39%) in optB88-vdW and 0.16 (18%) in RPBE. On average rev-vdW-DF2 put the 7 from the gas 0.56 eV (77%) too low, the 5 splittings on the surface 0.29 eV (31%) too low and the 3 recombinations 0.28 eV (22%) too high. In rev-vdW-DF2, 29 differences between them of over 0.2 eV (0.87 on average) were 58% off, and 86% had the right sign. So rev-vdW-DF2 missed our pass mark (0.2 eV and 25%, with differences under 50% off and 85% right in sign). RPBE met it. Trends between faces are barely tested. No measured case had a halogen, a precursor or a large ligand, or was on Mo or a silicide.", "A random 162 steps were searched again on PET-MAD alone, about three times as hard and from another seed. In rev-vdW-DF2 its top was over 0.1 eV lower (about 14% of a typical barrier) in 24, and that much higher in 11. Only 10 of the lower ones were converged saddles that lead to the products, and those were at most 0.5 eV lower.", "As a test of the program alone, VASP made r²SCAN+rVV10 single points on the same structures for 1099 steps of smaller fragments without spin. Its barriers differed from our DFT code's by a mean 0.004 eV (0.6% of their mean size), and by at most 0.03."], "outcome": "The top is a saddle that was converged on DFT's forces, with a negative curvature along its mode. DFT relaxations from its two sides gave the structures before and after it. Those could stop at 0.05 eV/Å, so either may be a shelf and no true minimum.", "top_above_the_reactants_eV": {"rev-vdW-DF2": 1.47, "r²SCAN+rVV10": 1.51, "optB88-vdW": 1.54, "RPBE": 1.74, "range": "0.27 eV, 17% of their mean size (0.07 eV without RPBE)"}, "reaction_energy_eV": {"rev-vdW-DF2": 0.41, "r²SCAN+rVV10": 0.39, "optB88-vdW": 0.43, "RPBE": 0.61, "range": "0.22 eV, 48% of their mean size (0.04 eV without RPBE)", "signs": "agree"}, "rates": {"about": "By transition-state theory, at kT/h over the highest in free energy of the top and the two sides, with no tunnelling, diffusion or count of equivalent paths. Where two fragments meet, a constant is per site, and is to be multiplied by both coverages. The adsorbate's atoms vibrate harmonically on a rigid slab, with imaginary modes and those under 50 cm⁻¹ raised to that, which understates the entropy of what is loosely bound.", "°C": [200, 300, 400], "forward": {"rev-vdW-DF2_zero_point_change_to_the_top_eV": -0.16, "rev-vdW-DF2_prefactor_over_the_top_at_300_°C_per_s": "1.8e+12", "log10_rate_constant_per_s": {"rev-vdW-DF2": [-1.7, 0.8, 2.5], "r²SCAN+rVV10": [-2.1, 0.4, 2.2], "optB88-vdW": [-2.5, 0.1, 1.9], "RPBE": [-4.6, -1.6, 0.5], "range": [2.9, 2.4, 2.0], "range_without_RPBE": [0.8, 0.7, 0.6]}}, "backward": {"rev-vdW-DF2_zero_point_change_to_the_top_eV": -0.05, "rev-vdW-DF2_prefactor_over_the_top_at_300_°C_per_s": "8.9e+12", "log10_rate_constant_per_s": {"rev-vdW-DF2": [2.2, 4.1, 5.5], "r²SCAN+rVV10": [1.5, 3.5, 4.9], "optB88-vdW": [1.6, 3.6, 5.0], "RPBE": [1.3, 3.4, 4.8], "range": [0.9, 0.7, 0.7], "range_without_RPBE": [0.7, 0.6, 0.6]}}}, "in_rev-vdW-DF2": {"apart": {"C2H5*": "C to 1 Si", "CH3CH*": "C to 2 Si", "H*": "H to 1 Si"}, "along_the_path": {"before": {"eV_against_the_top_on_the_structures_mesh": -1.48, "parting_C1–H2_Å": 1.1, "bonded": "C to 1 Si"}, "top": {"eV_against_the_top_on_the_structures_mesh": 0.0, "parting_C1–H2_Å": 1.74, "bonded": "C to 1 Mo and 1 Si; H to 1 Mo and 1 Si"}, "after": {"eV_against_the_top_on_the_structures_mesh": -0.11, "parting_C1–H2_Å": 2.33, "bonded": "C to 1 Mo and 1 Si; H to 1 Mo and 1 Si"}}, "at_the_top": {"bonds_to_the_slab_Å": {"C1–Si(s)": [1.83], "C1–Mo(s)": [2.49], "H2–Mo(s)": [1.82], "H2–Si(s)": [1.85]}, "own_bonds_Å": {"C1–H3": 1.1, "C1–C4": 1.51, "C4–H5": 1.1, "C4–H6": 1.1, "C4–H7": 1.1}, "bader_charge_e": -1.07, "bader_charges_e": {"C1": -0.91, "H2": -0.24, "H3": 0.03, "C4": 0.04, "H5": -0.0, "H6": -0.0, "H7": 0.01}, "work_function_eV": {"clean": 4.58, "with_it": 4.31}, "d_band_centre_of_the_bonded_atoms_when_clean_eV": -0.28, "largest_move_of_a_slab_atom_Å": 0.75, "wavenumbers_cm-1": "731i 101 157 247 273 338 548 595 923 973 1009 1058 1224 1354 1422 1430 1533 2900 2956 2965 2984", "structure_Å": "C1 0.00 0.00 1.19; H2 1.53 0.28 0.42; H3 0.59 -0.85 1.56; C4 -0.24 1.06 2.25; H5 -0.99 1.80 1.94; H6 0.69 1.61 2.49; H7 -0.59 0.58 3.18; Mo(s) 0.64 0.76 -1.09; Si(s) -1.28 -0.58 0.01; Si(s) 3.10 -0.07 -0.50"}}, "run_times": ["a search for a fragment's poses with the learned potential PET-MAD (91 atoms): 135 s on 16 vCPUs (AMD EPYC).", "a search for a step's saddles with the learned potential PET-MAD (91 atoms): 1,265 s on 16 vCPUs (AMD EPYC).", "rev-vdW-DF2 search for a saddle and its ends in our DFT code, with the learned potential PET-MAD choosing the steps (91 atoms): 729 s on 16 vCPUs (AMD EPYC).", "rev-vdW-DF2 relaxation of a slab in our DFT code (84 atoms): 23 s on 16 vCPUs (AMD EPYC).", "rev-vdW-DF2 single point on a slab in our DFT code, with a search for lower electronic states, 3 runs (84 to 91 atoms): 16 to 303 s each on 16 vCPUs (AMD EPYC).", "r²SCAN+rVV10 single point on a slab in our DFT code, with a search for lower electronic states, 2 runs (84 to 91 atoms): 92 to 186 s each on 16 vCPUs (AMD EPYC).", "optB88-vdW single point on a slab in our DFT code, with a search for lower electronic states, 2 runs (84 to 91 atoms): 29 to 61 s each on 16 vCPUs (AMD EPYC).", "RPBE single point on a slab in our DFT code, with a search for lower electronic states, 2 runs (84 to 91 atoms): 41 to 47 s each on 16 vCPUs (AMD EPYC).", "searches for saddles and their ends with a learned potential, and not DFT (91 atoms): 22 s on one shared H100.", "rev-vdW-DF2 force constants of an adsorbate by finite differences in our DFT code, 2 runs (91 atoms): 342 to 363 s each on 16 vCPUs (AMD EPYC)."]}